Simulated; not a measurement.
{"material": "amorphous SiO₂/largely crystalline HfO₂ with an oxide layer of 75% Ti and 25% Be", "family": "dipole layers between amorphous silica and largely crystalline hafnia", "design": {"dopant": "Ti", "codopant": "Be", "share": 25}, "added_cations_1e14_per_cm2": {"Be": 1.81, "Ti": 5.44}, "method": "Learned potentials made this structure. NEP89 quenched the two films, and PET-MAD relaxed them, and then, with every mass set to 25 u, melted the middle of the stack at 5000 K, held it at 3200 K for 4.5 ps, cooled it to 1400 K in 9 ps and then to 100 K, and relaxed it. r²SCAN at 500 eV (PAW, Γ point, dipole correction) then relaxed it for up to 12 steps, towards 0.12 eV/Å. Atoms tagged 0 stayed where the potentials put them, and those tagged 2 moved as one body. The undoped stacks' and crystalline oxides' values were calculated beforehand in the DFT code, with the same PAW files. A threshold shift is the vacuum step of a blank, which is the same stack with a layer of HfO₂, less this stack's.", "check_against_measurements": "This method missed its check: for six elements, differences between mean shifts were 0.32 V off, where 0.25 was allowed and predicting no change gives 0.44. That supports a large change's direction, and not its size. The other quantities are unchecked. No measured shift was compared for Be. Measured with Ti alone, in other stacks: about +0.25 V for 1 nm of its oxide (Maeng et al., Applied Physics Letters 96, 082905, 2010).", "limits": "There is no silicon channel, gate metal or fixed charge, and the layer was put at the interface by hand. The potentials have no explicit long-range electrostatics. PET-MAD's energies favour large dipoles more than r²SCAN's do, so it probably exaggerates differences between layers. The slab's free faces can set its gap. The melt's height is fixed by an assumed volume for each oxide, which the added thickness mostly repeats.", "note": "This is one small glass. Its step scatters from glass to glass by 0.6 to 1.2 V, depending on the layer, so only the mean of many is a prediction. A state's shares are as the DFT code divides it among the atoms, and another division would give other shares.", "zero_of_the_shifts": "The blank only adds HfO₂ to HfO₂, which should shift nothing, yet its vacuum step lies 0.26 ± 0.05 V from that of the stack with no layer, for an unknown cause. So the zero of these shifts is unsure by about that much, and those from the blank were mostly more negative than the measured ones. This layer's mean shift is negative from the blank and positive from the stack with no layer, so the calculation doesn't show which way it moves a threshold.", "threshold_shift_of_all_cells_V": {"mean": -0.066, "standard_error": 0.066, "cells": 126, "mean_from_the_stack_with_no_layer": 0.199}, "r2SCAN": {"vacuum_step_hafnia_less_silica_eV": -1.599, "slab_gap_eV": 3.176, "highest_filled_state_shares": {"Si": 0.03, "O": 0.94, "Hf": 0.0, "Ti": 0.01, "Be": 0.02}, "lowest_empty_state_shares": {"Si": 0.0, "O": 0.19, "Hf": 0.01, "Ti": 0.79, "Be": 0.0}, "threshold_shift_V": 0.119, "largest_force_left_eV_per_angstrom": 0.199, "dopants": {"Be": {"effective_coordination_number": 3.26, "oxygen_bond_angstrom": 1.606, "share_of_its_oxygens_on_Si": 0.29, "share_of_its_oxygens_on_Hf": 0.57}, "Ti": {"effective_coordination_number": 4.09, "oxygen_bond_angstrom": 1.85, "share_of_its_oxygens_on_Si": 0.32, "share_of_its_oxygens_on_Hf": 0.37}}, "Si_O_Si_bridges": 42, "oxygens_on_one_Si": 13, "O_O_bonds": 0}, "structure_from_the_learned_potentials": {"cell_angstrom": [10.5, 10.5, 28.0], "elements": "Si O Si O O O O O O Si O O Si O O O Si O O O Si O O O Si O O O O O Si O Si Si Si Si Si Si O O O O O Si Si O O O Si O O Si O Si Si O O Si O Si O O O O Si O O O O O Si O O Hf O O O O O O O O Hf Hf O Hf O O Hf O O O O O O O O O Hf Hf Hf Hf Hf Hf Hf O Hf O O O O O Hf Hf Hf Hf O O O Hf O O O Hf O O O Hf O O O O O Hf Hf O O O O Hf O Hf O O O O O O Ti O O Be Ti Be O Ti O O O O O O Ti Ti Ti O", "tags": "0010100110000100011111110000010100001110001101101101011001100100011011102112212211121121212121122212121112211112112122112222112222121221121212211111111111111111111111", "positions_angstrom": [[4.132, 8.754, 5.72], [2.688, 8.373, 5.018], [10.171, 7.465, 13.354], [7.721, 10.191, 6.081], [10.15, 8.798, 14.233], [3.812, 10.216, 6.327], [1.936, 1.716, 5.838], [1.292, 3.232, 10.152], [3.575, 7.83, 11.795], [5.612, 3.394, 6.431], [0.353, 2.418, 7.928], [10.269, 0.332, 6.434], [8.254, 7.881, 8.255], [9.223, 2.903, 10.086], [8.756, 3.938, 7.69], [3.432, 5.638, 8.138], [9.342, 2.672, 8.521], [2.464, 0.953, 10.625], [1.185, 7.025, 12.843], [5.65, 1.575, 9.997], [1.966, 7.682, 11.553], [5.96, 4.201, 10.535], [5.484, 9.47, 10.59], [1.727, 6.754, 10.168], [0.407, 1.832, 6.389], [3.043, 1.366, 8.107], [9.001, 9.326, 8.238], [4.945, 4.82, 6.008], [0.233, 7.231, 5.339], [1.405, 9.171, 11.33], [9.237, 6.753, 5.778], [3.721, 7.969, 9.223], [8.638, 3.799, 6.063], [2.546, 6.866, 8.763], [3.883, 5.871, 6.583], [1.753, 7.31, 5.865], [10.434, 3.784, 10.859], [1.937, 8.379, 18.016], [3.703, 3.239, 9.76], [9.83, 2.774, 5.562], [2.514, 5.866, 5.688], [5.71, 3.415, 8.036], [0.003, 0.816, 11.42], [1.496, 0.242, 11.753], [7.04, 8.724, 5.862], [7.338, 3.075, 12.992], [7.752, 0.561, 11.0], [8.46, 1.379, 8.043], [5.29, 3.089, 9.571], [5.67, 6.84, 10.609], [4.424, 7.41, 6.608], [8.888, 6.435, 10.928], [5.634, 8.903, 5.057], [6.086, 5.528, 11.433], [6.136, 0.408, 11.028], [9.16, 6.843, 7.401], [8.917, 5.226, 5.35], [2.516, 2.17, 9.571], [8.18, 7.195, 9.698], [3.354, 1.25, 6.539], [6.888, 8.104, 7.383], [10.019, 5.335, 10.531], [7.098, 3.296, 5.766], [4.581, 2.198, 6.027], [8.854, 0.055, 7.193], [0.805, 5.339, 15.915], [5.708, 0.661, 12.576], [1.863, 7.658, 7.485], [7.728, 5.615, 11.793], [5.393, 5.533, 12.874], [4.627, 8.088, 10.554], [8.114, 7.74, 5.115], [9.266, 1.432, 22.928], [6.887, 1.45, 17.461], [8.1, 4.964, 19.27], [6.456, 1.429, 22.978], [9.266, 4.934, 22.926], [8.496, 8.392, 19.238], [1.526, 3.18, 21.166], [4.022, 8.43, 22.929], [5.372, 8.39, 18.742], [0.405, 0.636, 15.616], [9.111, 10.254, 15.169], [0.061, 10.178, 22.555], [3.853, 5.073, 15.195], [4.305, 3.176, 18.776], [4.017, 1.436, 22.924], [5.49, 4.854, 19.014], [7.894, 1.431, 21.455], [5.423, 1.43, 18.998], [4.058, 6.679, 20.969], [2.801, 8.454, 19.429], [9.272, 8.432, 22.929], [5.687, 3.141, 17.145], [8.75, 0.768, 13.514], [4.014, 4.934, 22.93], [6.456, 4.93, 22.979], [4.051, 3.187, 20.969], [6.941, 4.788, 17.468], [5.311, 6.68, 22.555], [6.143, 8.396, 16.572], [2.645, 4.932, 21.453], [9.606, 3.089, 18.818], [9.386, 6.575, 18.826], [4.426, 6.614, 18.85], [6.777, 3.181, 21.165], [0.063, 6.681, 22.55], [0.145, 4.861, 18.943], [8.561, 0.111, 17.155], [8.104, 1.391, 19.317], [0.71, 7.192, 18.145], [9.303, 3.179, 20.971], [1.704, 5.258, 17.702], [1.551, 0.944, 17.444], [7.893, 4.931, 21.455], [4.332, 10.18, 18.772], [9.306, 10.179, 20.971], [1.207, 4.931, 22.976], [0.559, 2.988, 17.15], [9.406, 10.226, 18.899], [1.206, 1.43, 22.982], [6.463, 8.432, 22.98], [6.78, 10.18, 21.163], [5.306, 3.181, 22.553], [3.085, 3.697, 17.221], [2.939, 6.995, 17.458], [6.782, 6.682, 21.168], [5.314, 10.179, 22.553], [1.53, 10.181, 21.167], [4.056, 10.177, 20.972], [2.881, 9.658, 17.337], [9.306, 6.682, 20.969], [5.63, 10.273, 17.123], [2.649, 8.432, 21.455], [2.642, 1.431, 21.456], [2.892, 1.381, 19.048], [2.954, 4.998, 19.358], [1.532, 6.682, 21.161], [5.232, 7.8, 14.948], [0.057, 3.179, 22.555], [8.219, 3.129, 17.387], [7.898, 8.431, 21.456], [1.213, 8.429, 22.978], [0.659, 9.577, 18.042], [7.096, 1.095, 15.386], [4.842, 2.626, 14.387], [9.148, 3.635, 14.881], [1.917, 0.497, 13.259], [8.15, 4.537, 13.791], [9.41, 7.585, 11.912], [5.732, 6.454, 17.119], [1.732, 0.905, 14.695], [8.99, 1.562, 11.951], [8.629, 6.96, 15.621], [1.82, 3.244, 14.436], [0.386, 3.704, 15.442], [9.246, 6.378, 14.228], [6.917, 5.093, 15.114], [2.776, 1.41, 15.862], [8.539, 6.218, 17.016], [9.981, 3.395, 12.352], [7.968, 8.409, 15.732], [6.319, 1.773, 13.875], [3.421, 3.185, 15.353], [5.233, 5.982, 14.657], [0.158, 1.375, 18.983]]}, "structure_after_r2SCAN": {"cell_angstrom": [10.5, 10.5, 28.0], "elements": "Si O Si O O O O O O Si O O Si O O O Si O O O Si O O O Si O O O O O Si O Si Si Si Si Si Si O O O O O Si Si O O O Si O O Si O Si Si O O Si O Si O O O O Si O O O O O Si O O Hf O O O O O O O O Hf Hf O Hf O O Hf O O O O O O O O O Hf Hf Hf Hf Hf Hf Hf O Hf O O O O O Hf Hf Hf Hf O O O Hf O O O Hf O O O Hf O O O O O Hf Hf O O O O Hf O Hf O O O O O O Ti O O Be Ti Be O Ti O O O O O O Ti Ti Ti O", "tags": "0010100110000100011111110000010100001110001101101101011001100100011011102112212211121121212121122212121112211112112122112222112222121221121212211111111111111111111111", "positions_angstrom": [[4.132, 8.754, 5.72], [2.688, 8.373, 5.018], [10.452, 7.148, 13.289], [7.721, 10.191, 6.081], [10.452, 8.481, 14.173], [3.812, 10.216, 6.327], [1.936, 1.716, 5.838], [1.419, 3.176, 10.113], [3.762, 7.74, 11.732], [5.612, 3.394, 6.431], [0.353, 2.418, 7.928], [10.269, 0.332, 6.434], [8.254, 7.881, 8.255], [9.346, 2.808, 10.12], [8.756, 3.938, 7.69], [3.432, 5.638, 8.138], [9.342, 2.672, 8.521], [2.617, 0.84, 10.581], [1.474, 6.82, 12.792], [5.791, 1.366, 9.866], [2.156, 7.569, 11.514], [6.243, 3.932, 10.489], [5.712, 9.221, 10.405], [1.816, 6.635, 10.175], [0.407, 1.832, 6.389], [3.043, 1.366, 8.107], [9.001, 9.326, 8.238], [4.945, 4.82, 6.008], [0.233, 7.231, 5.339], [1.514, 9.016, 11.212], [9.237, 6.753, 5.778], [3.752, 7.937, 9.188], [8.638, 3.799, 6.063], [2.546, 6.866, 8.763], [3.883, 5.871, 6.583], [1.753, 7.31, 5.865], [10.569, 3.801, 10.756], [2.393, 7.742, 17.816], [3.864, 3.104, 9.869], [9.83, 2.774, 5.562], [2.514, 5.866, 5.688], [5.71, 3.415, 8.036], [0.227, 0.781, 11.435], [1.685, 0.066, 11.678], [7.04, 8.724, 5.862], [7.823, 2.615, 12.752], [7.957, 0.282, 10.688], [8.46, 1.379, 8.043], [5.424, 2.918, 9.548], [5.701, 6.562, 10.436], [4.424, 7.41, 6.608], [8.999, 6.346, 10.822], [5.634, 8.903, 5.057], [6.254, 5.318, 11.304], [6.326, 0.163, 10.828], [9.16, 6.843, 7.401], [8.917, 5.226, 5.35], [2.633, 2.107, 9.59], [8.233, 7.238, 9.719], [3.354, 1.25, 6.539], [6.888, 8.104, 7.383], [10.076, 5.272, 10.224], [7.098, 3.296, 5.766], [4.581, 2.198, 6.027], [8.854, 0.055, 7.193], [1.216, 4.617, 15.747], [6.038, 0.356, 12.411], [1.863, 7.658, 7.485], [7.867, 5.498, 11.664], [5.508, 5.231, 12.708], [4.763, 7.899, 10.443], [8.114, 7.74, 5.115], [9.742, 0.803, 22.769], [7.348, 0.862, 17.38], [8.546, 4.365, 19.121], [6.932, 0.801, 22.819], [9.742, 4.305, 22.767], [8.969, 7.777, 19.096], [2.002, 2.552, 21.008], [4.498, 7.802, 22.77], [5.791, 7.775, 18.583], [0.673, 0.508, 15.462], [9.455, 9.951, 15.026], [0.537, 9.55, 22.396], [4.192, 4.498, 15.003], [4.79, 2.581, 18.639], [4.493, 0.808, 22.765], [5.958, 4.264, 18.893], [8.37, 0.802, 21.296], [5.887, 0.829, 18.904], [4.534, 6.051, 20.81], [3.22, 7.828, 19.257], [9.748, 7.804, 22.77], [6.197, 2.551, 17.046], [8.828, 0.284, 13.262], [4.49, 4.305, 22.771], [6.932, 4.301, 22.821], [4.527, 2.559, 20.81], [7.41, 4.206, 17.344], [5.787, 6.052, 22.396], [6.502, 7.813, 16.429], [3.121, 4.303, 21.294], [10.102, 2.47, 18.695], [9.839, 5.965, 18.671], [4.855, 5.99, 18.675], [7.253, 2.552, 21.007], [0.539, 6.052, 22.392], [0.583, 4.279, 18.855], [9.001, -0.47, 17.022], [8.585, 0.766, 19.18], [1.16, 6.554, 17.968], [9.779, 2.551, 20.813], [2.114, 4.595, 17.551], [2.038, 0.32, 17.265], [8.369, 4.302, 21.296], [4.787, 9.585, 18.625], [9.782, 9.551, 20.812], [1.683, 4.303, 22.818], [1.152, 2.495, 17.18], [9.883, 9.596, 18.726], [1.682, 0.801, 22.823], [6.939, 7.804, 22.822], [7.256, 9.551, 21.004], [5.782, 2.552, 22.394], [3.641, 3.156, 17.066], [3.384, 6.371, 17.268], [7.258, 6.054, 21.01], [5.79, 9.55, 22.394], [2.006, 9.553, 21.008], [4.532, 9.549, 20.813], [3.354, 9.049, 17.174], [9.782, 6.054, 20.81], [6.085, 9.71, 17.003], [3.125, 7.803, 21.296], [3.118, 0.803, 21.297], [3.352, 0.773, 18.863], [3.398, 4.372, 19.199], [2.009, 6.054, 21.002], [5.568, 7.248, 14.824], [0.533, 2.551, 22.396], [8.739, 2.537, 17.258], [8.374, 7.802, 21.297], [1.689, 7.801, 22.819], [1.099, 8.943, 17.765], [7.559, 0.601, 15.3], [5.392, 2.168, 14.34], [9.527, 3.07, 14.764], [2.206, 0.127, 13.161], [8.749, 4.089, 13.594], [9.641, 7.354, 11.889], [6.156, 5.828, 16.955], [2.098, 0.816, 14.494], [9.045, 1.241, 11.758], [8.98, 6.45, 15.518], [2.179, 2.514, 14.321], [0.757, 2.962, 15.397], [9.656, 5.972, 14.142], [7.337, 4.643, 14.811], [3.239, 0.876, 15.739], [8.969, 5.629, 16.869], [10.24, 3.686, 12.319], [8.302, 7.862, 15.644], [6.837, 1.308, 13.743], [3.889, 2.666, 15.222], [5.611, 5.448, 14.509], [0.628, 0.726, 18.796]]}, "run_times": ["melt and quench of 2 cells with the learned potential PET-MAD, 64 runs (166 atoms): 2,324 to 5,666 s each on 4 vCPUs (AMD EPYC, Intel Xeon).", "r²SCAN relaxation, 128 runs (166 atoms): 115 to 806 s each on 16 vCPUs (AMD EPYC, Intel Xeon).", "HSE06 single point, 4 runs (166 atoms): 637 to 804 s each on 16 vCPUs (AMD EPYC, Intel Xeon)."]}